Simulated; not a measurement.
{"formula": "MnPd2", "space_group": "Pnma", "property": "plasma frequency and Fermi velocity", "method": {"name": "r²SCAN", "program": "The DFT code and BoltzTraP2 26.3.1", "known_error": "In our tests on 28 metals, its plasma frequencies missed the measured ones by 13% in the median and were mostly too high, most of all in the magnets Fe and FeSn, at 1.7 and 2.6 times the measured."}, "notes": ["BoltzTraP2 interpolated the bands from 1296 irreducible k-points. The sums over the Fermi surface are at 300 K, without spin–orbit coupling. The plasma frequency is Drude's, unscreened. All electrons are taken to have one mean free path λ, which isn't calculated. Correlations that make electrons heavier are left out.", "These are the figures of the magnetic order that is given, and can change much with that order.", "The remaining notes are on the crystal's structure and ground state.", "r²SCAN can give a metal moments that are too large, or that the real one lacks, and can choose the wrong order.", "r²SCAN's large moments on Mn made several metals' volumes over 5% too large in our tests."], "structure": {"cell": {"a": 5.465, "b": 4.005, "c": 8.144}, "sites": [["Mn", "4c", 0.1465, 0.25, 0.0932], ["Pd", "4c", 0.0956, 0.25, 0.7617], ["Pd", "4c", 0.1428, 0.25, 0.4237]], "relaxed_in": "r²SCAN", "starting_structure": "a calculated one from the Materials Project"}, "values": {"plasma_frequency_eV": 3.76, "rms_fermi_velocity_1e5_m_per_s": 6.45, "resistivity_times_mean_free_path_1e-16_ohm_m2": 23.6, "lowest_plasma_frequency_eV": 3.17, "highest_plasma_frequency_eV": 4.49, "resistivity_times_mean_free_path_along_best_axis_1e-16_ohm_m2": 16.5, "resistivity_times_mean_free_path_along_worst_axis_1e-16_ohm_m2": 33.8}, "ground_state": {"method": "r²SCAN", "program": "dft", "energy_above_hull_meV_per_atom": 0, "magnetic_order": "antiferromagnetic"}, "notes_on_the_results": {"notes": ["The plasma frequency is 4.49 eV along a, 3.50 along c and 3.17 along b, with a root mean square of 3.76.", "The resistivity times λ is 16.5 × 10⁻¹⁶ Ω m² along a, 27.1 along c and 33.8 along b, with a harmonic mean of 23.6."]}, "run_times": {"this_property": ["r²SCAN single point with band energies, 11 runs (12 atoms, 500 k-points, spin-polarised): from 2.1 min (bands at 210 k-points) to 3.8 min (bands at 320 k-points) on 16 vCPUs, summing to 32 min.", "BoltzTraP2, band interpolation and Boltzmann transport, 4 runs (12 atoms): from 8 s (16 bands, 84 irreducible k-points) to 18 s (16 bands, 1,296 irreducible k-points) on 4 vCPUs, summing to 46 s.", "Together these used 8.6 vCPU-hours."]}}